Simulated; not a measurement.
{"formula": "BaGe2", "space_group": "Pnma", "property": "point defect", "of": {"defect": "B on Ge's site", "site": ["Ge", "8d", 0.1933, 0.0647, 0.6482]}, "method": {"name": "HSE06 supercell at one k-point, with the atoms held where r²SCAN left them after a search in PBEsol, and corrected for its size", "program": "VASP 6.6.1, with our DFT code for the band gap and the permittivities, and pydefect 0.10.1 for the correction", "known_error": "Only two deep acceptors' levels were checked, which were 0.06 and 0.13 eV deeper than measured."}, "notes": ["Charges from +1 to −1 were calculated, in a supercell of 48 atoms whose images lie 11.5 Å apart. There, at one mean-value k-point, away from Γ, VASP relaxed twelve defect structures with PBEsol, and then, with r²SCAN, the best at each charge that the defect held. A relaxation stops, often at its first step in the second functional, once it is predicted to gain under 4 meV more in the first or 8 meV in the second, and that gain is counted. One that runs out of steps may have up to 50 meV left. The size correction (after Kumagai and Oba) uses a static permittivity of 18.2 to 19.6 by axis. Of three sites it is on the one that is lowest at a charge of −1, by 0.10 and 0.30 eV in PBEsol. Its other charges were started only there, and on another site its levels may differ.", "Only the nearest neighbours are listed, so longer bonds may be left out."], "caution": "Some of these results are doubtful; see the notes after them.", "structure": {"cell": {"a": 9.181, "b": 6.844, "c": 11.704}, "sites": [["Ba", "4c", 0.0137, 0.25, 0.1918], ["Ba", "4c", 0.3457, 0.25, 0.9057], ["Ge", "4c", 0.1955, 0.25, 0.4608], ["Ge", "4c", 0.422, 0.25, 0.5908], ["Ge", "8d", 0.1933, 0.0647, 0.6482]], "relaxed_in": "r²SCAN", "starting_structure": "a calculated one from the Materials Project"}, "values": {"host_band_gap_eV": 0.99, "stable_charges": null, "transition_levels": [{"charges": "+1/-1", "above_valence_band_eV": null, "below_conduction_band_eV": null}]}, "ground_state": {"method": "r²SCAN", "program": "our DFT code", "energy_above_hull_meV_per_atom": 0, "magnetic_order": "none"}, "notes_on_the_results": {"notes": ["VASP then ran HSE06 on two of the defect's structures and on the perfect cell, with the atoms held. Those are the states that were stable in r²SCAN or might become so, and the hybrid hasn't tested any other charge. The valence-band top is the perfect cell's highest level, moved by r²SCAN's step from its k-point to the true top, and the gap of 1.0 eV is HSE06's by our DFT code.", "As the Fermi level rises through the gap, the defect's charge seems to go from +1 to −1. (+1/−1) isn't settled: at a charge of 0, the search for a trapped hole found only one that is spread over many atoms, whose depth this method can't give. Whatever that state's energy, the charges +1 and −1 cross 0.46 eV above the valence-band top and 0.53 eV below the conduction-band bottom, so the acceptor level is at least that deep. The charge of +1 may not be stable at all, since the state at a charge of 0 may lie lower.", "Counting from the valence-band top, the study from r²SCAN's energies, in the same gap, has (+1/−1) unsettled at 0.43 eV. Not all of that study's levels are settled.", "At a charge of −1, it has 4 Ge at 2.18 Å, where Ge had 3 Ge at 2.54 Å, and lies 1.6 Å off the site, and one Ge atom has moved 1.9 Å towards the defect's site. At a charge of +1, it has 4 Ge at 2.13 to 2.19 Å, where Ge had 3 Ge at 2.54 Å, and lies 1.6 Å off the site, and one Ge atom has moved 2.0 Å towards the defect's site.", "The remaining notes are on the crystal's structure and ground state.", "At its size, the gap in r²SCAN is typically 20 to 40% too narrow, by our tests, and can be under half the real one."]}, "run_times": {"this_property": ["Our DFT code, r²SCAN single point (24 atoms, 18 k-points): 90 s on 4 vCPUs (AMD EPYC 7R43).", "Our DFT code, HSE06 single point with band energies (24 atoms, 18 k-points, bands at 3 k-points): 4.5 min on 32 vCPUs (AMD EPYC).", "Our DFT code, r²SCAN single point with band energies (24 atoms, 32 k-points, bands at 4 k-points): 45 s on 4 vCPUs (Intel Xeon 6975P-C).", "Our DFT code, r²SCAN DFPT Γ-point phonons, permittivity and Born charges with their ground state (24 atoms, 36 k-points, further k-points of its own for the field's response): 10 min on 16 vCPUs (AMD EPYC).", "pydefect, finite-size charge corrections, 13 runs: 2 to 3 s each on 4 vCPUs (AMD EPYC), summing to 28 s.", "Its runs, timed or not, include those on the perfect crystal, and the semilocal search for the defect's structures."]}}